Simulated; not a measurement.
{"material": "amorphous Si₀.₆Zn₀.₄O₁.₆ on GaN", "family": "amorphous insulators on GaN and silicon carbide", "design": {"channel": "GaN", "host": "Si", "guest": "Zn", "share": 0.4, "nitrogen": 0}, "what": "one periodic stack of amorphous Si₀.₆Zn₀.₄O₁.₆ and GaN(0001), with two interfaces", "formula": "Ga120Zn20H18N120O89Si30", "method": "Quenched from the melt with the learned potential PET-MAD, and partly relaxed in r²SCAN with the channel's inner planes held. The barriers use this stack's line-up, HSE06 edges for the channel, and dielectric-dependent PBE0 edges for the vibrating glass. The channel is two mirrored halves, whose backs are capped with hydrogen and face each other across a gap.", "check_against_measurements": {"summary": "Barriers for holes were compared with 18 photoemission values from three groups, mostly of simple oxides on GaN. A change of insulator within one group's values was 0.63 eV off, against 1.03 eV for predicting no change, but among the metal oxides alone it was hardly better than predicting no change. Barriers for electrons failed the same check (1.6 eV off, no better than no change), and oxynitrides, the interface's own dipole and the other properties are unchecked.", "properties": {"barrier for holes": {"bar": "missed, with an error in a change of 0.63 eV, where 0.5 was allowed and predicting no change gives 1.03", "least_change_taken_as_resolved": "0.65 eV"}}, "failed": {"barrier for electrons": "an error in a change of 1.63 eV, against a bar of 0.50 and 1.60 for predicting no change"}}, "known_limit": "Against 12 measured cases on GaN and SiC, ten of this method's conduction edges were within about 0.8 eV, as often high as low. MgO's was about 3 eV too low, and that of an oxide of Al and Ti 1.5 eV too high. So a change in the barrier for electrons between insulators was no better than predicting none.", "caveats": ["By our own rule, a cell is partly crystallised if its cations' strongest Bragg peak is over half a perfect crystal's. Glassy ones have 0.15 to 0.4 of it, and some lie between.", "The hybrid's gaps of these glasses can miss those of real films by about 2 eV either way. Silica's is 9.9 eV against a measured 8.9 (Afanas'ev and Stesmans, 2000), and MgO's barriers on GaN are 2.3 eV for holes and 0.1 for electrons, against a measured 1.2 and 2.8 (Supardan and colleagues, 2019)."], "against_photoemission": "This very pair wasn't compared. In the check's SiO₂ on GaN, the barrier for holes is within 0.1 eV of the median of 2 series of measurements (whose values span 1.2 eV). This design may miss by another amount.", "quench_ps": 14.4, "partly_crystallised": false, "strongest_bragg_peak_of_the_cations": 0.201, "barriers_ev": {"electrons": 2.28, "holes": 1.583}, "r2scan_gap_at_one_k_point_ev": 2.352, "largest_force_left_ev_angstrom": 0.124, "structure_from_learned_potential": {"lattice_angstrom": [[9.567, 5.524, 0.0], [-9.567, 5.524, 0.0], [0.0, 0.0, 48.699]], "sites_fractional": [["Ga", 0.9948, 0.4987, 0.5743], ["Ga", 0.1684, 0.8391, 0.5767], ["Ga", 0.0005, 0.0019, 0.5746], ["Ga", 0.1674, 0.3312, 0.5723], ["Ga", 0.3278, 0.6572, 0.5781], ["Ga", 0.334, 0.1693, 0.574], ["Ga", 0.5012, 0.5035, 0.5757], ["Ga", 0.6702, 0.8342, 0.5764], ["Ga", 0.4995, 0.9974, 0.5764], ["Ga", 0.6608, 0.332, 0.5764], ["Ga", 0.8312, 0.6634, 0.5771], ["Ga", 0.8352, 0.1715, 0.5756], ["N", 0.166, 0.6691, 0.5648], ["N", 0.3352, 0.9994, 0.5624], ["N", 0.1649, 0.1637, 0.5607], ["N", 0.3352, 0.502, 0.5619], ["N", 0.4974, 0.826, 0.5645], ["N", 0.4983, 0.3368, 0.5623], ["N", 0.6707, 0.6695, 0.5624], ["N", 0.8334, 0.0034, 0.5634], ["N", 0.6652, 0.1659, 0.5634], ["N", 0.8276, 0.4988, 0.5625], ["N", 0.9979, 0.8306, 0.5638], ["N", 0.0004, 0.3355, 0.5616], ["Ga", 0.1674, 0.6675, 0.5234], ["Ga", 0.3337, 0.9996, 0.5227], ["Ga", 0.1666, 0.166, 0.5217], ["Ga", 0.3346, 0.5014, 0.5224], ["Ga", 0.4995, 0.8316, 0.5237], ["Ga", 0.5, 0.3343, 0.5226], ["Ga", 0.6676, 0.6671, 0.5228], ["Ga", 0.8332, 0.0004, 0.5229], ["Ga", 0.6662, 0.1666, 0.5231], ["Ga", 0.8318, 0.5, 0.5227], ["Ga", 0.9994, 0.8322, 0.5232], ["Ga", 0.9997, 0.3334, 0.522], ["N", 0.0, 0.5, 0.5097], ["N", 0.1667, 0.8333, 0.5097], ["N", 0.0, 0.0, 0.5097], ["N", 0.1667, 0.3333, 0.5097], ["N", 0.3333, 0.6667, 0.5097], ["N", 0.3333, 0.1667, 0.5097], ["N", 0.5, 0.5, 0.5097], ["N", 0.6667, 0.8333, 0.5097], ["N", 0.5, 0.0, 0.5097], ["N", 0.6667, 0.3333, 0.5097], ["N", 0.8333, 0.6667, 0.5097], ["N", 0.8333, 0.1667, 0.5097], ["Ga", 0.0, 0.5, 0.4695], ["Ga", 0.1667, 0.8333, 0.4695], ["Ga", 0.0, 0.0, 0.4695], ["Ga", 0.1667, 0.3333, 0.4695], ["Ga", 0.3333, 0.6667, 0.4695], ["Ga", 0.3333, 0.1667, 0.4695], ["Ga", 0.5, 0.5, 0.4695], ["Ga", 0.6667, 0.8333, 0.4695], ["Ga", 0.5, 0.0, 0.4695], ["Ga", 0.6667, 0.3333, 0.4695], ["Ga", 0.8333, 0.6667, 0.4695], ["Ga", 0.8333, 0.1667, 0.4695], ["N", 0.1667, 0.6667, 0.4563], ["N", 0.3333, 1.0, 0.4563], ["N", 0.1667, 0.1667, 0.4563], ["N", 0.3333, 0.5, 0.4563], ["N", 0.5, 0.8333, 0.4563], ["N", 0.5, 0.3333, 0.4563], ["N", 0.6667, 0.6667, 0.4563], ["N", 0.8333, 1.0, 0.4563], ["N", 0.6667, 0.1667, 0.4563], ["N", 0.8333, 0.5, 0.4563], ["N", 0.0, 0.8333, 0.4563], ["N", 1.0, 0.3333, 0.4563], ["Ga", 0.1667, 0.6667, 0.4162], ["Ga", 0.3333, 1.0, 0.4162], ["Ga", 0.1667, 0.1667, 0.4162], ["Ga", 0.3333, 0.5, 0.4162], ["Ga", 0.5, 0.8333, 0.4162], ["Ga", 0.5, 0.3333, 0.4162], ["Ga", 0.6667, 0.6667, 0.4162], ["Ga", 0.8333, 1.0, 0.4162], ["Ga", 0.6667, 0.1667, 0.4162], ["Ga", 0.8333, 0.5, 0.4162], ["Ga", 0.0, 0.8333, 0.4162], ["Ga", 1.0, 0.3333, 0.4162], ["N", 0.0, 0.5, 0.403], ["N", 0.1667, 0.8333, 0.403], ["N", 0.0, 0.0, 0.403], ["N", 0.1667, 0.3333, 0.403], ["N", 0.3333, 0.6667, 0.403], ["N", 0.3333, 0.1667, 0.403], ["N", 0.5, 0.5, 0.403], ["N", 0.6667, 0.8333, 0.403], ["N", 0.5, 0.0, 0.403], ["N", 0.6667, 0.3333, 0.403], ["N", 0.8333, 0.6667, 0.403], ["N", 0.8333, 0.1667, 0.403], ["Ga", 0.0, 0.5, 0.3628], ["Ga", 0.1667, 0.8333, 0.3628], ["Ga", 0.0, 0.0, 0.3628], ["Ga", 0.1667, 0.3333, 0.3628], ["Ga", 0.3333, 0.6667, 0.3628], ["Ga", 0.3333, 0.1667, 0.3628], ["Ga", 0.5, 0.5, 0.3628], ["Ga", 0.6667, 0.8333, 0.3628], ["Ga", 0.5, 0.0, 0.3628], ["Ga", 0.6667, 0.3333, 0.3628], ["Ga", 0.8333, 0.6667, 0.3628], ["Ga", 0.8333, 0.1667, 0.3628], ["N", 0.1667, 0.6667, 0.3497], ["N", 0.3333, 1.0, 0.3497], ["N", 0.1667, 0.1667, 0.3497], ["N", 0.3333, 0.5, 0.3497], ["N", 0.5, 0.8333, 0.3497], ["N", 0.5, 0.3333, 0.3497], ["N", 0.6667, 0.6667, 0.3497], ["N", 0.8333, 1.0, 0.3497], ["N", 0.6667, 0.1667, 0.3497], ["N", 0.8333, 0.5, 0.3497], ["N", 0.0, 0.8333, 0.3497], ["N", 1.0, 0.3333, 0.3497], ["H", 0.3333, 1.0, 0.3287], ["H", 0.1667, 0.1667, 0.3287], ["H", 0.3333, 0.5, 0.3287], ["H", 0.5, 0.8333, 0.3287], ["H", 0.6667, 0.6667, 0.3287], ["H", 0.6667, 0.1667, 0.3287], ["H", 0.8333, 0.5, 0.3287], ["H", 0.0, 0.8333, 0.3287], ["H", 1.0, 0.3333, 0.3287], ["Ga", 0.0015, 0.496, 0.0023], ["Ga", 0.1722, 0.8369, 0.9978], ["Ga", 0.9937, 0.9878, 0.9961], ["Ga", 0.1661, 0.3297, 0.0002], ["Ga", 0.3306, 0.6638, 0.0002], ["Ga", 0.3379, 0.1658, 0.9983], ["Ga", 0.4993, 0.502, 0.9991], ["Ga", 0.6633, 0.8314, 0.9998], ["Ga", 0.5007, 0.0003, 0.9998], ["Ga", 0.6656, 0.3317, 0.0028], ["Ga", 0.8332, 0.6661, 0.0016], ["Ga", 0.8333, 0.1653, 0.0022], ["N", 0.1657, 0.6672, 0.0123], ["N", 0.3357, 0.0003, 0.0132], ["N", 0.1642, 0.1579, 0.0102], ["N", 0.3308, 0.4964, 0.0135], ["N", 0.4983, 0.8336, 0.0133], ["N", 0.4996, 0.3366, 0.0132], ["N", 0.6673, 0.6678, 0.0133], ["N", 0.8329, 0.996, 0.0121], ["N", 0.667, 0.1652, 0.0144], ["N", 0.8343, 0.499, 0.0136], ["N", 0.0035, 0.831, 0.0126], ["N", 0.0002, 0.3303, 0.0149], ["Ga", 0.1673, 0.6679, 0.053], ["Ga", 0.3338, 0.0001, 0.0529], ["Ga", 0.1661, 0.1645, 0.0518], ["Ga", 0.3331, 0.4995, 0.0532], ["Ga", 0.5, 0.8338, 0.0532], ["Ga", 0.499, 0.334, 0.0532], ["Ga", 0.6662, 0.6667, 0.0533], ["Ga", 0.8338, 0.9987, 0.0528], ["Ga", 0.6664, 0.1658, 0.054], ["Ga", 0.8336, 0.5001, 0.0538], ["Ga", 0.0016, 0.834, 0.0527], ["Ga", 0.0004, 0.3329, 0.0542], ["N", 0.0, 0.5, 0.0665], ["N", 0.1667, 0.8333, 0.0665], ["N", 0.0, 0.0, 0.0665], ["N", 0.1667, 0.3333, 0.0665], ["N", 0.3333, 0.6667, 0.0665], ["N", 0.3333, 0.1667, 0.0665], ["N", 0.5, 0.5, 0.0665], ["N", 0.6667, 0.8333, 0.0665], ["N", 0.5, 0.0, 0.0665], ["N", 0.6667, 0.3333, 0.0665], ["N", 0.8333, 0.6667, 0.0665], ["N", 0.8333, 0.1667, 0.0665], ["Ga", 0.0, 0.5, 0.1067], ["Ga", 0.1667, 0.8333, 0.1067], ["Ga", 0.0, 0.0, 0.1067], ["Ga", 0.1667, 0.3333, 0.1067], ["Ga", 0.3333, 0.6667, 0.1067], ["Ga", 0.3333, 0.1667, 0.1067], ["Ga", 0.5, 0.5, 0.1067], ["Ga", 0.6667, 0.8333, 0.1067], ["Ga", 0.5, 0.0, 0.1067], ["Ga", 0.6667, 0.3333, 0.1067], ["Ga", 0.8333, 0.6667, 0.1067], ["Ga", 0.8333, 0.1667, 0.1067], ["N", 0.1667, 0.6667, 0.1198], ["N", 0.3333, 1.0, 0.1198], ["N", 0.1667, 0.1667, 0.1198], ["N", 0.3333, 0.5, 0.1198], ["N", 0.5, 0.8333, 0.1198], ["N", 0.5, 0.3333, 0.1198], ["N", 0.6667, 0.6667, 0.1198], ["N", 0.8333, 1.0, 0.1198], ["N", 0.6667, 0.1667, 0.1198], ["N", 0.8333, 0.5, 0.1198], ["N", 0.0, 0.8333, 0.1198], ["N", 1.0, 0.3333, 0.1198], ["Ga", 0.1667, 0.6667, 0.16], ["Ga", 0.3333, 1.0, 0.16], ["Ga", 0.1667, 0.1667, 0.16], ["Ga", 0.3333, 0.5, 0.16], ["Ga", 0.5, 0.8333, 0.16], ["Ga", 0.5, 0.3333, 0.16], ["Ga", 0.6667, 0.6667, 0.16], ["Ga", 0.8333, 1.0, 0.16], ["Ga", 0.6667, 0.1667, 0.16], ["Ga", 0.8333, 0.5, 0.16], ["Ga", 0.0, 0.8333, 0.16], ["Ga", 1.0, 0.3333, 0.16], ["N", 0.0, 0.5, 0.1731], ["N", 0.1667, 0.8333, 0.1731], ["N", 0.0, 0.0, 0.1731], ["N", 0.1667, 0.3333, 0.1731], ["N", 0.3333, 0.6667, 0.1731], ["N", 0.3333, 0.1667, 0.1731], ["N", 0.5, 0.5, 0.1731], ["N", 0.6667, 0.8333, 0.1731], ["N", 0.5, 0.0, 0.1731], ["N", 0.6667, 0.3333, 0.1731], ["N", 0.8333, 0.6667, 0.1731], ["N", 0.8333, 0.1667, 0.1731], ["Ga", 0.0, 0.5, 0.2133], ["Ga", 0.1667, 0.8333, 0.2133], ["Ga", 0.0, 0.0, 0.2133], ["Ga", 0.1667, 0.3333, 0.2133], ["Ga", 0.3333, 0.6667, 0.2133], ["Ga", 0.3333, 0.1667, 0.2133], ["Ga", 0.5, 0.5, 0.2133], ["Ga", 0.6667, 0.8333, 0.2133], ["Ga", 0.5, 0.0, 0.2133], ["Ga", 0.6667, 0.3333, 0.2133], ["Ga", 0.8333, 0.6667, 0.2133], ["Ga", 0.8333, 0.1667, 0.2133], ["N", 0.1667, 0.6667, 0.2265], ["N", 0.3333, 1.0, 0.2265], ["N", 0.1667, 0.1667, 0.2265], ["N", 0.3333, 0.5, 0.2265], ["N", 0.5, 0.8333, 0.2265], ["N", 0.5, 0.3333, 0.2265], ["N", 0.6667, 0.6667, 0.2265], ["N", 0.8333, 1.0, 0.2265], ["N", 0.6667, 0.1667, 0.2265], ["N", 0.8333, 0.5, 0.2265], ["N", 0.0, 0.8333, 0.2265], ["N", 1.0, 0.3333, 0.2265], ["H", 0.3333, 1.0, 0.2474], ["H", 0.1667, 0.1667, 0.2474], ["H", 0.3333, 0.5, 0.2474], ["H", 0.5, 0.8333, 0.2474], ["H", 0.6667, 0.6667, 0.2474], ["H", 0.6667, 0.1667, 0.2474], ["H", 0.8333, 0.5, 0.2474], ["H", 0.0, 0.8333, 0.2474], ["H", 1.0, 0.3333, 0.2474], ["Si", 0.9055, 0.3369, 0.63], ["O", 0.9455, 0.4723, 0.6108], ["O", 0.6899, 0.8703, 0.867], ["O", 0.9174, 0.1273, 0.6743], ["O", 0.5976, 0.098, 0.7524], ["O", 0.723, 0.0442, 0.9076], ["O", 0.7709, 0.121, 0.8549], ["O", 0.941, 0.9179, 0.9605], ["Si", 0.7364, 0.4042, 0.8232], ["O", 0.582, 0.3766, 0.8313], ["Zn", 0.0968, 0.2984, 0.6796], ["Zn", 0.4707, 0.5671, 0.83], ["O", 0.7749, 0.7075, 0.7246], ["Zn", 0.8345, 0.4878, 0.9516], ["O", 0.3399, 0.5779, 0.7498], ["Zn", 0.683, 0.0098, 0.9441], ["O", 0.1887, 0.2953, 0.772], ["O", 0.1839, 0.882, 0.7383], ["O", 0.8917, 0.5935, 0.6883], ["O", 0.0724, 0.1678, 0.8977], ["O", 0.6776, 0.9051, 0.6989], ["O", 0.2483, 0.8514, 0.8531], ["Zn", 0.4771, 0.4827, 0.6668], ["Zn", 0.8771, 0.9962, 0.6385], ["O", 0.3852, 0.3794, 0.7321], ["Si", 0.0835, 0.3176, 0.8966], ["O", 0.9796, 0.456, 0.9639], ["Zn", 0.5315, 0.15, 0.7841], ["O", 0.1083, 0.0425, 0.7082], ["O", 0.7096, 0.8672, 0.757], ["Si", 0.176, 0.879, 0.9296], ["O", 0.6692, 0.6813, 0.8247], ["Si", 0.1762, 0.0222, 0.624], ["O", 0.848, 0.176, 0.9637], ["O", 0.7284, 0.1623, 0.7038], ["O", 0.3122, 0.1469, 0.6106], ["O", 0.2868, 0.4267, 0.6579], ["O", 0.6791, 0.0246, 0.6541], ["O", 0.3465, 0.6684, 0.9631], ["O", 0.124, 0.8433, 0.6848], ["Si", 0.0612, 0.6769, 0.688], ["O", 0.9768, 0.9289, 0.7525], ["O", 0.2129, 0.874, 0.9613], ["O", 0.4091, 0.8524, 0.6606], ["O", 0.5204, 0.1336, 0.6534], ["O", 0.7913, 0.3415, 0.6511], ["O", 0.6223, 0.318, 0.6126], ["O", 0.0241, 0.9436, 0.8714], ["O", 0.2444, 0.4378, 0.9005], ["O", 0.8701, 0.2451, 0.7499], ["Si", 0.8876, 0.7805, 0.9411], ["Si", 0.8951, 0.2764, 0.847], ["O", 0.271, 0.6046, 0.6166], ["O", 0.642, 0.672, 0.6583], ["O", 0.2837, 0.8659, 0.9084], ["Si", 0.5308, 0.1855, 0.9506], ["O", 0.5554, 0.2039, 0.9182], ["O", 0.1726, 0.3941, 0.713], ["Si", 0.2516, 0.783, 0.7362], ["O", 0.6242, 0.8232, 0.9615], ["Zn", 0.245, 0.7555, 0.6369], ["Si", 0.3345, 0.8409, 0.878], ["Zn", 0.7683, 0.5304, 0.7198], ["O", 0.7133, 0.3588, 0.7339], ["O", 0.1707, 0.8701, 0.6158], ["Zn", 0.9022, 0.3405, 0.786], ["Si", 0.6727, 0.6758, 0.626], ["Si", 0.139, 0.0706, 0.8903], ["O", 0.0112, 0.7599, 0.9261], ["O", 0.4904, 0.9585, 0.6128], ["O", 0.0845, 0.6305, 0.6577], ["O", 0.7205, 0.8344, 0.6139], ["Si", 0.0749, 0.9555, 0.6797], ["Si", 0.6198, 0.2972, 0.6452], ["Zn", 0.6478, 0.7151, 0.8915], ["Si", 0.3223, 0.2878, 0.7602], ["O", 0.1434, 0.6588, 0.7144], ["O", 0.3138, 0.5718, 0.805], ["Si", 0.1296, 0.9924, 0.7388], ["O", 0.3364, 0.351, 0.8271], ["O", 0.3995, 0.132, 0.8107], ["Zn", 0.1022, 0.8707, 0.8432], ["Si", 0.4844, 0.6716, 0.9516], ["O", 0.4079, 0.8448, 0.7235], ["Si", 0.8036, 0.6941, 0.8097], ["O", 0.7211, 0.3066, 0.7969], ["O", 0.6689, 0.3256, 0.9641], ["O", 0.9177, 0.8865, 0.6677], ["O", 0.826, 0.6452, 0.9632], ["O", 0.089, 0.4758, 0.7733], ["Zn", 0.0664, 0.3256, 0.7467], ["Si", 0.5241, 0.9941, 0.6448], ["Zn", 0.5847, 0.9154, 0.7435], ["O", 0.3932, 0.1812, 0.9624], ["Zn", 0.8513, 0.8887, 0.8513], ["O", 0.025, 0.341, 0.8682], ["O", 0.7975, 0.698, 0.7766], ["O", 0.5278, 0.5583, 0.612], ["Si", 0.7289, 0.2239, 0.7347], ["O", 0.5026, 0.9544, 0.8742], ["O", 0.7749, 0.7506, 0.9184], ["O", 0.8042, 0.6478, 0.6172], ["O", 0.939, 0.8369, 0.8224], ["O", 0.8358, 0.5683, 0.8164], ["O", 0.1786, 0.022, 0.9192], ["Zn", 0.8821, 0.5697, 0.6455], ["Si", 0.9893, 0.3175, 0.9528], ["Zn", 0.1775, 0.359, 0.8104], ["O", 0.5037, 0.5446, 0.9626], ["O", 0.1287, 0.3233, 0.9636], ["O", 0.4522, 0.3425, 0.7815], ["O", 0.2611, 0.7403, 0.768], ["O", 0.5399, 0.0482, 0.9622], ["O", 0.0531, 0.3819, 0.6459], ["Si", 0.3693, 0.588, 0.8915], ["O", 0.311, 0.6832, 0.879], ["Si", 0.8099, 0.8052, 0.7527], ["O", 0.4795, 0.5797, 0.8709], ["Zn", 0.4242, 0.1689, 0.8937], ["Zn", 0.4638, 0.7758, 0.6913], ["Si", 0.2534, 0.5923, 0.7762], ["Zn", 0.7494, 0.7753, 0.6901], ["Si", 0.6692, 0.0006, 0.8774], ["O", 0.5912, 0.3992, 0.6634], ["O", 0.2836, 0.1502, 0.8731], ["O", 0.8213, 0.3725, 0.8467], ["Si", 0.3378, 0.4917, 0.7228], ["Si", 0.2132, 0.4472, 0.6312], ["O", 0.26, 0.1244, 0.7531], ["O", 0.4741, 0.6709, 0.9179], ["O", 0.8551, 0.1917, 0.6136], ["O", 0.1791, 0.0583, 0.6562], ["Si", 0.7555, 0.0599, 0.6845], ["O", 0.4428, 0.5936, 0.6994], ["O", 0.9731, 0.2825, 0.8179], ["O", 0.9864, 0.3295, 0.9201], ["O", 0.0272, 0.0083, 0.6127], ["Si", 0.4319, 0.2902, 0.8145], ["O", 0.1907, 0.3344, 0.6086]]}, "structure_after_r2scan": {"lattice_angstrom": [[9.567, 5.524, 0.0], [-9.567, 5.524, 0.0], [0.0, 0.0, 48.699]], "sites_fractional": [["Ga", 0.9963, 0.499, 0.5747], ["Ga", 0.1703, 0.8399, 0.5771], ["Ga", 0.0031, 0.0025, 0.5753], ["Ga", 0.1696, 0.3318, 0.5727], ["Ga", 0.3297, 0.6577, 0.5784], ["Ga", 0.3364, 0.1699, 0.5746], ["Ga", 0.5034, 0.505, 0.5762], ["Ga", 0.6728, 0.8355, 0.5769], ["Ga", 0.5015, 0.9978, 0.5768], ["Ga", 0.663, 0.3322, 0.5768], ["Ga", 0.8333, 0.6643, 0.5774], ["Ga", 0.8373, 0.1719, 0.576], ["N", 0.1677, 0.6696, 0.5649], ["N", 0.3374, 0.0001, 0.5627], ["N", 0.1672, 0.1643, 0.561], ["N", 0.3372, 0.5026, 0.5621], ["N", 0.4997, 0.8267, 0.5647], ["N", 0.5004, 0.3377, 0.5627], ["N", 0.6731, 0.6708, 0.5626], ["N", 0.8363, 0.0041, 0.5636], ["N", 0.6671, 0.1661, 0.5636], ["N", 0.8293, 0.4995, 0.5628], ["N", 0.9999, 0.8315, 0.5639], ["N", 0.0025, 0.3362, 0.5619], ["Ga", 0.1676, 0.6677, 0.5236], ["Ga", 0.3339, 0.9997, 0.5229], ["Ga", 0.1667, 0.1661, 0.5219], ["Ga", 0.3348, 0.5014, 0.5226], ["Ga", 0.4996, 0.8317, 0.5239], ["Ga", 0.5001, 0.3344, 0.5229], ["Ga", 0.6678, 0.6672, 0.523], ["Ga", 0.8334, 0.0005, 0.5231], ["Ga", 0.6663, 0.1667, 0.5233], ["Ga", 0.8318, 0.5001, 0.5229], ["Ga", 0.9994, 0.8322, 0.5233], ["Ga", 0.9998, 0.3334, 0.5223], ["N", 0.0, 0.5, 0.5097], ["N", 0.1667, 0.8333, 0.5097], ["N", 0.0, 0.0, 0.5097], ["N", 0.1667, 0.3333, 0.5097], ["N", 0.3333, 0.6667, 0.5097], ["N", 0.3333, 0.1667, 0.5097], ["N", 0.5, 0.5, 0.5097], ["N", 0.6667, 0.8333, 0.5097], ["N", 0.5, 0.0, 0.5097], ["N", 0.6667, 0.3333, 0.5097], ["N", 0.8333, 0.6667, 0.5097], ["N", 0.8333, 0.1667, 0.5097], ["Ga", 0.0, 0.5, 0.4695], ["Ga", 0.1667, 0.8333, 0.4695], ["Ga", 0.0, 0.0, 0.4695], ["Ga", 0.1667, 0.3333, 0.4695], ["Ga", 0.3333, 0.6667, 0.4695], ["Ga", 0.3333, 0.1667, 0.4695], ["Ga", 0.5, 0.5, 0.4695], ["Ga", 0.6667, 0.8333, 0.4695], ["Ga", 0.5, 0.0, 0.4695], ["Ga", 0.6667, 0.3333, 0.4695], ["Ga", 0.8333, 0.6667, 0.4695], ["Ga", 0.8333, 0.1667, 0.4695], ["N", 0.1667, 0.6667, 0.4563], ["N", 0.3333, 1.0, 0.4563], ["N", 0.1667, 0.1667, 0.4563], ["N", 0.3333, 0.5, 0.4563], ["N", 0.5, 0.8333, 0.4563], ["N", 0.5, 0.3333, 0.4563], ["N", 0.6667, 0.6667, 0.4563], ["N", 0.8333, 1.0, 0.4563], ["N", 0.6667, 0.1667, 0.4563], ["N", 0.8333, 0.5, 0.4563], ["N", 0.0, 0.8333, 0.4563], ["N", 1.0, 0.3333, 0.4563], ["Ga", 0.1667, 0.6667, 0.4162], ["Ga", 0.3333, 1.0, 0.4162], ["Ga", 0.1667, 0.1667, 0.4162], ["Ga", 0.3333, 0.5, 0.4162], ["Ga", 0.5, 0.8333, 0.4162], ["Ga", 0.5, 0.3333, 0.4162], ["Ga", 0.6667, 0.6667, 0.4162], ["Ga", 0.8333, 1.0, 0.4162], ["Ga", 0.6667, 0.1667, 0.4162], ["Ga", 0.8333, 0.5, 0.4162], ["Ga", 0.0, 0.8333, 0.4162], ["Ga", 1.0, 0.3333, 0.4162], ["N", 0.0, 0.5, 0.403], ["N", 0.1667, 0.8333, 0.403], ["N", 0.0, 0.0, 0.403], ["N", 0.1667, 0.3333, 0.403], ["N", 0.3333, 0.6667, 0.403], ["N", 0.3333, 0.1667, 0.403], ["N", 0.5, 0.5, 0.403], ["N", 0.6667, 0.8333, 0.403], ["N", 0.5, 0.0, 0.403], ["N", 0.6667, 0.3333, 0.403], ["N", 0.8333, 0.6667, 0.403], ["N", 0.8333, 0.1667, 0.403], ["Ga", 0.0, 0.5, 0.3628], ["Ga", 0.1667, 0.8333, 0.3628], ["Ga", 0.0, 0.0, 0.3628], ["Ga", 0.1667, 0.3333, 0.3628], ["Ga", 0.3333, 0.6667, 0.3628], ["Ga", 0.3333, 0.1667, 0.3628], ["Ga", 0.5, 0.5, 0.3628], ["Ga", 0.6667, 0.8333, 0.3628], ["Ga", 0.5, 0.0, 0.3628], ["Ga", 0.6667, 0.3333, 0.3628], ["Ga", 0.8333, 0.6667, 0.3628], ["Ga", 0.8333, 0.1667, 0.3628], ["N", 0.1667, 0.6667, 0.3497], ["N", 0.3333, 1.0, 0.3497], ["N", 0.1667, 0.1667, 0.3497], ["N", 0.3333, 0.5, 0.3497], ["N", 0.5, 0.8333, 0.3497], ["N", 0.5, 0.3333, 0.3497], ["N", 0.6667, 0.6667, 0.3497], ["N", 0.8333, 1.0, 0.3497], ["N", 0.6667, 0.1667, 0.3497], ["N", 0.8333, 0.5, 0.3497], ["N", 0.0, 0.8333, 0.3497], ["N", 1.0, 0.3333, 0.3497], ["H", 0.3333, 1.0, 0.3287], ["H", 0.1667, 0.1667, 0.3287], ["H", 0.3333, 0.5, 0.3287], ["H", 0.5, 0.8333, 0.3287], ["H", 0.6667, 0.6667, 0.3287], ["H", 0.6667, 0.1667, 0.3287], ["H", 0.8333, 0.5, 0.3287], ["H", 0.0, 0.8333, 0.3287], ["H", 1.0, 0.3333, 0.3287], ["Ga", 0.0004, 0.4972, 0.0025], ["Ga", 0.1713, 0.8383, 0.9981], ["Ga", 0.9925, 0.9885, 0.9964], ["Ga", 0.1653, 0.3311, 0.0003], ["Ga", 0.3305, 0.6654, 0.0006], ["Ga", 0.3369, 0.167, 0.9987], ["Ga", 0.4988, 0.5036, 0.9993], ["Ga", 0.6624, 0.8325, 0.9998], ["Ga", 0.5, 0.0019, 0.0], ["Ga", 0.6642, 0.3326, 0.0028], ["Ga", 0.8323, 0.6676, 0.0018], ["Ga", 0.8326, 0.1666, 0.0024], ["N", 0.165, 0.6683, 0.0124], ["N", 0.3351, 0.0015, 0.0134], ["N", 0.1631, 0.1591, 0.0104], ["N", 0.3301, 0.4974, 0.0137], ["N", 0.4982, 0.8355, 0.0135], ["N", 0.499, 0.3381, 0.0134], ["N", 0.6668, 0.6694, 0.0135], ["N", 0.832, 0.9971, 0.0122], ["N", 0.6665, 0.1669, 0.0145], ["N", 0.8331, 0.4999, 0.0136], ["N", 0.0026, 0.832, 0.0128], ["N", 0.9997, 0.3318, 0.0151], ["Ga", 0.1672, 0.6681, 0.053], ["Ga", 0.3338, 0.0002, 0.053], ["Ga", 0.166, 0.1646, 0.0519], ["Ga", 0.333, 0.4995, 0.0532], ["Ga", 0.5, 0.8341, 0.0532], ["Ga", 0.4989, 0.3341, 0.0532], ["Ga", 0.6662, 0.6669, 0.0533], ["Ga", 0.8336, 0.9988, 0.0528], ["Ga", 0.6663, 0.1659, 0.054], ["Ga", 0.8335, 0.5002, 0.0538], ["Ga", 0.0015, 0.834, 0.0528], ["Ga", 0.0004, 0.333, 0.0543], ["N", 0.0, 0.5, 0.0665], ["N", 0.1667, 0.8333, 0.0665], ["N", 0.0, 0.0, 0.0665], ["N", 0.1667, 0.3333, 0.0665], ["N", 0.3333, 0.6667, 0.0665], ["N", 0.3333, 0.1667, 0.0665], ["N", 0.5, 0.5, 0.0665], ["N", 0.6667, 0.8333, 0.0665], ["N", 0.5, 0.0, 0.0665], ["N", 0.6667, 0.3333, 0.0665], ["N", 0.8333, 0.6667, 0.0665], ["N", 0.8333, 0.1667, 0.0665], ["Ga", 0.0, 0.5, 0.1067], ["Ga", 0.1667, 0.8333, 0.1067], ["Ga", 0.0, 0.0, 0.1067], ["Ga", 0.1667, 0.3333, 0.1067], ["Ga", 0.3333, 0.6667, 0.1067], ["Ga", 0.3333, 0.1667, 0.1067], ["Ga", 0.5, 0.5, 0.1067], ["Ga", 0.6667, 0.8333, 0.1067], ["Ga", 0.5, 0.0, 0.1067], ["Ga", 0.6667, 0.3333, 0.1067], ["Ga", 0.8333, 0.6667, 0.1067], ["Ga", 0.8333, 0.1667, 0.1067], ["N", 0.1667, 0.6667, 0.1198], ["N", 0.3333, 1.0, 0.1198], ["N", 0.1667, 0.1667, 0.1198], ["N", 0.3333, 0.5, 0.1198], ["N", 0.5, 0.8333, 0.1198], ["N", 0.5, 0.3333, 0.1198], ["N", 0.6667, 0.6667, 0.1198], ["N", 0.8333, 1.0, 0.1198], ["N", 0.6667, 0.1667, 0.1198], ["N", 0.8333, 0.5, 0.1198], ["N", 0.0, 0.8333, 0.1198], ["N", 1.0, 0.3333, 0.1198], ["Ga", 0.1667, 0.6667, 0.16], ["Ga", 0.3333, 1.0, 0.16], ["Ga", 0.1667, 0.1667, 0.16], ["Ga", 0.3333, 0.5, 0.16], ["Ga", 0.5, 0.8333, 0.16], ["Ga", 0.5, 0.3333, 0.16], ["Ga", 0.6667, 0.6667, 0.16], ["Ga", 0.8333, 1.0, 0.16], ["Ga", 0.6667, 0.1667, 0.16], ["Ga", 0.8333, 0.5, 0.16], ["Ga", 0.0, 0.8333, 0.16], ["Ga", 1.0, 0.3333, 0.16], ["N", 0.0, 0.5, 0.1731], ["N", 0.1667, 0.8333, 0.1731], ["N", 0.0, 0.0, 0.1731], ["N", 0.1667, 0.3333, 0.1731], ["N", 0.3333, 0.6667, 0.1731], ["N", 0.3333, 0.1667, 0.1731], ["N", 0.5, 0.5, 0.1731], ["N", 0.6667, 0.8333, 0.1731], ["N", 0.5, 0.0, 0.1731], ["N", 0.6667, 0.3333, 0.1731], ["N", 0.8333, 0.6667, 0.1731], ["N", 0.8333, 0.1667, 0.1731], ["Ga", 0.0, 0.5, 0.2133], ["Ga", 0.1667, 0.8333, 0.2133], ["Ga", 0.0, 0.0, 0.2133], ["Ga", 0.1667, 0.3333, 0.2133], ["Ga", 0.3333, 0.6667, 0.2133], ["Ga", 0.3333, 0.1667, 0.2133], ["Ga", 0.5, 0.5, 0.2133], ["Ga", 0.6667, 0.8333, 0.2133], ["Ga", 0.5, 0.0, 0.2133], ["Ga", 0.6667, 0.3333, 0.2133], ["Ga", 0.8333, 0.6667, 0.2133], ["Ga", 0.8333, 0.1667, 0.2133], ["N", 0.1667, 0.6667, 0.2265], ["N", 0.3333, 1.0, 0.2265], ["N", 0.1667, 0.1667, 0.2265], ["N", 0.3333, 0.5, 0.2265], ["N", 0.5, 0.8333, 0.2265], ["N", 0.5, 0.3333, 0.2265], ["N", 0.6667, 0.6667, 0.2265], ["N", 0.8333, 1.0, 0.2265], ["N", 0.6667, 0.1667, 0.2265], ["N", 0.8333, 0.5, 0.2265], ["N", 0.0, 0.8333, 0.2265], ["N", 1.0, 0.3333, 0.2265], ["H", 0.3333, 1.0, 0.2474], ["H", 0.1667, 0.1667, 0.2474], ["H", 0.3333, 0.5, 0.2474], ["H", 0.5, 0.8333, 0.2474], ["H", 0.6667, 0.6667, 0.2474], ["H", 0.6667, 0.1667, 0.2474], ["H", 0.8333, 0.5, 0.2474], ["H", 0.0, 0.8333, 0.2474], ["H", 1.0, 0.3333, 0.2474], ["Si", 0.9075, 0.3369, 0.6303], ["O", 0.9469, 0.4722, 0.6112], ["O", 0.686, 0.8691, 0.8677], ["O", 0.9192, 0.1292, 0.6748], ["O", 0.5976, 0.0974, 0.7529], ["O", 0.72, 0.045, 0.9079], ["O", 0.7672, 0.1192, 0.8552], ["O", 0.9383, 0.918, 0.961], ["Si", 0.7332, 0.4018, 0.8238], ["O", 0.5786, 0.3725, 0.8321], ["Zn", 0.0996, 0.2992, 0.6799], ["Zn", 0.466, 0.5625, 0.8303], ["O", 0.7775, 0.7086, 0.7252], ["Zn", 0.8309, 0.488, 0.951], ["O", 0.3393, 0.5752, 0.7504], ["Zn", 0.681, 0.0112, 0.9442], ["O", 0.1881, 0.2928, 0.7724], ["O", 0.1854, 0.8804, 0.739], ["O", 0.8923, 0.5934, 0.689], ["O", 0.0686, 0.1677, 0.8985], ["O", 0.6797, 0.9063, 0.6994], ["O", 0.2435, 0.851, 0.8538], ["Zn", 0.4805, 0.4843, 0.6671], ["Zn", 0.8805, 0.9979, 0.6392], ["O", 0.3866, 0.3786, 0.7328], ["Si", 0.0796, 0.3174, 0.8971], ["O", 0.9756, 0.4564, 0.9642], ["Zn", 0.5303, 0.1496, 0.7842], ["O", 0.1117, 0.0421, 0.7088], ["O", 0.7123, 0.8688, 0.7576], ["Si", 0.1728, 0.879, 0.93], ["O", 0.6643, 0.6779, 0.8251], ["Si", 0.1794, 0.0226, 0.6246], ["O", 0.8467, 0.1768, 0.9641], ["O", 0.7286, 0.1627, 0.7042], ["O", 0.3154, 0.1471, 0.6112], ["O", 0.2898, 0.428, 0.6582], ["O", 0.6806, 0.0248, 0.6546], ["O", 0.3443, 0.6682, 0.9636], ["O", 0.1259, 0.8421, 0.6855], ["Si", 0.0619, 0.6757, 0.6887], ["O", 0.9791, 0.9284, 0.7532], ["O", 0.2103, 0.8746, 0.9617], ["O", 0.4108, 0.8516, 0.6611], ["O", 0.5219, 0.1328, 0.6538], ["O", 0.7929, 0.3404, 0.6515], ["O", 0.625, 0.3171, 0.6129], ["O", 0.0196, 0.9435, 0.8721], ["O", 0.2403, 0.4377, 0.901], ["O", 0.8692, 0.2432, 0.7502], ["Si", 0.8847, 0.7809, 0.9414], ["Si", 0.892, 0.2741, 0.8473], ["O", 0.2725, 0.6048, 0.6169], ["O", 0.6462, 0.6738, 0.6588], ["O", 0.2805, 0.8658, 0.9089], ["Si", 0.528, 0.1865, 0.9507], ["O", 0.5518, 0.2047, 0.9183], ["O", 0.1738, 0.3926, 0.7135], ["Si", 0.2527, 0.7813, 0.7368], ["O", 0.6218, 0.8245, 0.9617], ["Zn", 0.2461, 0.7546, 0.6376], ["Si", 0.3308, 0.8405, 0.8785], ["Zn", 0.7694, 0.5309, 0.7206], ["O", 0.7137, 0.359, 0.7345], ["O", 0.1735, 0.8704, 0.6163], ["Zn", 0.8997, 0.3377, 0.7864], ["Si", 0.6759, 0.6779, 0.6264], ["Si", 0.135, 0.0706, 0.8908], ["O", 0.0081, 0.7596, 0.9266], ["O", 0.4919, 0.9579, 0.6133], ["O", 0.0853, 0.6297, 0.6583], ["O", 0.7243, 0.8367, 0.6143], ["Si", 0.0787, 0.9557, 0.6803], ["Si", 0.6217, 0.2963, 0.6455], ["Zn", 0.6439, 0.7131, 0.8919], ["Si", 0.3227, 0.2864, 0.7608], ["O", 0.144, 0.6574, 0.715], ["O", 0.3101, 0.5672, 0.8056], ["Si", 0.1318, 0.9913, 0.7395], ["O", 0.3324, 0.3459, 0.8278], ["O", 0.3977, 0.129, 0.811], ["Zn", 0.0977, 0.8707, 0.844], ["Si", 0.4824, 0.6724, 0.9518], ["O", 0.4093, 0.8436, 0.7242], ["Si", 0.8, 0.6917, 0.8104], ["O", 0.7189, 0.3051, 0.7974], ["O", 0.6659, 0.3268, 0.9641], ["O", 0.9217, 0.8876, 0.6683], ["O", 0.8245, 0.6458, 0.9635], ["O", 0.0869, 0.4727, 0.7735], ["Zn", 0.0654, 0.3227, 0.747], ["Si", 0.5253, 0.9933, 0.6452], ["Zn", 0.5876, 0.9165, 0.7438], ["O", 0.3906, 0.1818, 0.9628], ["Zn", 0.8473, 0.8888, 0.8516], ["O", 0.0214, 0.3396, 0.8685], ["O", 0.7971, 0.6974, 0.7773], ["O", 0.5307, 0.5611, 0.6124], ["Si", 0.7283, 0.2233, 0.7352], ["O", 0.4988, 0.9538, 0.8746], ["O", 0.7711, 0.7501, 0.9189], ["O", 0.8064, 0.6484, 0.6175], ["O", 0.9344, 0.8345, 0.8233], ["O", 0.8319, 0.566, 0.8173], ["O", 0.175, 0.0219, 0.9197], ["Zn", 0.8827, 0.5693, 0.6462], ["Si", 0.987, 0.3188, 0.9531], ["Zn", 0.1739, 0.354, 0.8108], ["O", 0.503, 0.5464, 0.963], ["O", 0.1273, 0.3266, 0.9638], ["O", 0.4514, 0.3418, 0.7824], ["O", 0.2606, 0.7375, 0.7686], ["O", 0.5383, 0.0499, 0.9624], ["O", 0.0552, 0.3823, 0.6463], ["Si", 0.3654, 0.5875, 0.8919], ["O", 0.307, 0.6827, 0.8796], ["Si", 0.8119, 0.8058, 0.7534], ["O", 0.4749, 0.578, 0.8713], ["Zn", 0.4205, 0.1695, 0.8938], ["Zn", 0.4657, 0.7752, 0.6919], ["Si", 0.2514, 0.5887, 0.7767], ["Zn", 0.753, 0.7773, 0.6908], ["Si", 0.6653, 0.9998, 0.8777], ["O", 0.5938, 0.3994, 0.6636], ["O", 0.2792, 0.1508, 0.8735], ["O", 0.8181, 0.37, 0.8472], ["Si", 0.3387, 0.4902, 0.7234], ["Si", 0.2153, 0.4477, 0.6315], ["O", 0.2618, 0.1231, 0.7538], ["O", 0.4707, 0.6707, 0.9182], ["O", 0.8582, 0.192, 0.6139], ["O", 0.1835, 0.0582, 0.6568], ["Si", 0.7571, 0.0611, 0.685], ["O", 0.4444, 0.5928, 0.7001], ["O", 0.9701, 0.2798, 0.8183], ["O", 0.9828, 0.3298, 0.9204], ["O", 0.0304, 0.0093, 0.6134], ["Si", 0.4291, 0.2867, 0.8152], ["O", 0.1922, 0.3345, 0.6091]]}, "definitions": "The barrier for holes is the channel's valence edge less the insulator's, and that for electrons is the insulator's conduction edge less the channel's. By our own rule, the glass's valence edge passes over one filled level for every 20 anions, which in oxides usually puts it 0.2 to 0.7 eV under the highest, and with nitrogen can put it further. Its conduction edge passes over up to as many empty levels that are spread over fewer than ten atoms.", "run_times": ["r²SCAN and HSE06 on the channel's crystal (4 atoms): 11 s on 16 vCPUs (Intel Xeon).", "melt, quench and vibrations of the glass with PET-MAD, 6 runs (122 atoms): 2,697 to 2,878 s each on 4 vCPUs (AMD EPYC).", "r²SCAN relaxation of the glass in the DFT code, 6 runs (122 atoms): 126 to 571 s each on 16 vCPUs (AMD EPYC).", "levels of the glass in the DFT code, once with HSE06 and twice with dielectric-dependent PBE0, 6 runs (122 atoms): 327 to 567 s each on 16 vCPUs (AMD EPYC, Intel Xeon).", "melt and quench of the insulator on the channel with PET-MAD, 10 runs (307 atoms): 1,372 to 2,188 s each on 16 vCPUs (AMD EPYC, Intel Xeon).", "r²SCAN relaxation of the stack in the DFT code, 10 runs (397 atoms): 341 to 829 s each on 16 vCPUs (AMD EPYC, Intel Xeon)."]}